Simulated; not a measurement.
{"formula": "KYGeCl6", "space_group": "P-31c", "property": "effective masses", "method": {"name": "r²SCAN+rVV10 without spin–orbit coupling or phonons, as the bare bands' conductivity masses, averaged over each edge's carriers at 300 K", "program": "The DFT code and BoltzTraP2 26.3.1"}, "notes": ["A carrier's mass is the harmonic mean over directions.", "The distance to the next band is the least at one k-point, among the states within 0.1 eV of the edge.", "Coordinates of k are in the reciprocal axes of the conventional cell.", "The remaining notes are on the crystal's structure and ground state.", "The gap of a halide in r²SCAN+rVV10 is typically 25 to 35% too narrow, by our tests."], "caution": "Some of these results are doubtful; see the notes after them.", "structure": {"cell": {"a": 6.899, "c": 12.992}, "sites": [["K", "2b", 0, 0, 0], ["Y", "2c", "1/3", "2/3", 0.25], ["Ge", "2d", "2/3", "1/3", 0.25], ["Cl", "12i", 0.0023, 0.3701, 0.1348]], "relaxed_in": "r²SCAN+rVV10", "starting_structure": "a calculated one from the Alexandria database"}, "values": {"electron_mass_mₑ": 6.3, "electron_masses_by_direction_mₑ": {"in the ab plane": 4.8, "along c": 17}, "electron_density_of_states_mass_mₑ": 12, "effective_density_of_conduction_states_at_300_K_per_cm3": 9.9e+20, "conduction_bottom_at": "near k = (0.34, 0.26, 0.32)", "distance_to_the_next_conduction_band_eV": 0.0, "hole_mass_mₑ": 18, "hole_masses_by_direction_mₑ": {"in the ab plane": 16, "along c": 27}, "hole_density_of_states_mass_mₑ": 21, "effective_density_of_valence_states_at_300_K_per_cm3": 2.4e+21, "valence_top_at": "M", "distance_to_the_next_valence_band_eV": 0.0}, "ground_state": {"method": "r²SCAN+rVV10", "program": "dft", "energy_above_hull_meV_per_atom": 41, "magnetic_order": "none"}, "notes_on_the_results": {"on_the_method": {"known_error": "We have no test on bands as narrow as its electrons' and holes', whose masses depend strongly on the functional, and whose real carriers often hop as small polarons."}}, "run_times": {"this_property": ["r²SCAN+rVV10 single point with band energies, 4 runs (18 atoms, 32 k-points): from 5 s (bands at 24 k-points) to 44 s (bands at 320 k-points) on 16 vCPUs, summing to 83 s.", "r²SCAN+rVV10 single point with band energies (18 atoms, 32 k-points, bands at 2 k-points): 19 s on 4 vCPUs (Intel Xeon).", "BoltzTraP2, band interpolation and Boltzmann transport (18 atoms, 10 bands, 84 irreducible k-points): 4 s on 4 vCPUs (AMD EPYC).", "Together these used 24 vCPU-minutes."]}}